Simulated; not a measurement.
{"formula": "Y3Ag2Ga9", "space_group": "Immm", "property": "plasma frequency and Fermi velocity", "method": {"name": "r²SCAN", "program": "The DFT code and BoltzTraP2 26.3.1", "known_error": "In our tests on 28 metals, its plasma frequencies missed the measured ones by 13% in the median and were mostly too high, most of all in the magnets Fe and FeSn, at 1.7 and 2.6 times the measured."}, "notes": ["BoltzTraP2 interpolated the bands from 2392 irreducible k-points. The sums over the Fermi surface are at 300 K, without spin–orbit coupling. The plasma frequency is Drude's, unscreened. All electrons are taken to have one mean free path λ, which isn't calculated. Correlations that make electrons heavier are left out."], "values": {"plasma_frequency_eV": 4.27, "rms_fermi_velocity_1e5_m_per_s": 5.65, "resistivity_times_mean_free_path_1e-16_ohm_m2": 16.5, "lowest_plasma_frequency_eV": 3.83, "highest_plasma_frequency_eV": 4.61, "resistivity_times_mean_free_path_along_best_axis_1e-16_ohm_m2": 14.6, "resistivity_times_mean_free_path_along_worst_axis_1e-16_ohm_m2": 20.5}, "structure": {"cell": {"a": 4.206, "b": 9.999, "c": 12.57}, "sites": [["Y", "2a", 0, 0, 0], ["Y", "4i", 0, 0, 0.3188], ["Ag", "4h", 0, 0.221, 0.5], ["Ga", "2d", 0.5, 0, 0.5], ["Ga", "8l", 0, 0.275, 0.14], ["Ga", "8l", 0, 0.3752, 0.3341]], "relaxed_in": "r²SCAN", "starting_structure": "a calculated one from the Alexandria database"}, "ground_state": {"method": "r²SCAN", "program": "dft", "energy_above_hull_meV_per_atom": 16, "magnetic_order": "none"}, "notes_on_the_results": {"notes": ["The plasma frequency is 4.61 eV along a, 4.33 along b and 3.83 along c, with a root mean square of 4.27. On their own k-mesh, these sums have 0.41 states per eV and atom at the Fermi level.", "The resistivity times λ is 14.6 × 10⁻¹⁶ Ω m² along a, 15.6 along b and 20.5 along c, with a harmonic mean of 16.5."]}, "run_times": {"this_property": ["r²SCAN single point with band energies, 10 runs (14 atoms, 160 k-points): from 10 s (bands at 54 k-points) to 52 s (bands at 1,196 k-points) on 16 vCPUs (AMD EPYC), summing to 5.1 min.", "BoltzTraP2, band interpolation and Boltzmann transport, 5 runs (14 atoms, 5 bands): from 4 s (135 irreducible k-points) to 29 s (2,392 irreducible k-points) on 4 vCPUs, summing to 51 s.", "Together these used 86 vCPU-minutes."]}}